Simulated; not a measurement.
{"formula": "Ba3LaRu2O9", "space_group": "P6_3/mmc", "property": "dielectric response", "method": {"name": "r²SCAN finite displacements for the vibrations and the Born charges, by forces and Berry phases, and PBEsol+U (U = 3.5 eV on Ru) perturbation theory for the electronic permittivity, at 0 K, in its magnetic order and averaged over that order's domains", "program": "dft", "known_error": "In our tests on magnetic insulators, nearly all with a U, PBEsol's electronic permittivity on its own structures was typically 17% above the measured one (17 crystals, whose mean errors ran from 5 to 40%), and in CrN, where it stood in as it does here, both permittivities were about 35% above those of one measured film, but no tested crystal had a moment on a 4d or 5d metal."}, "notes": ["The indices and the reflectance, at normal incidence, hold well below the gap and above the vibrations, and the polarisability is by Clausius and Mossotti's relation. A single permittivity is a mean over directions, and the single index and the reflectance follow from the mean electronic permittivity. The principal indices are listed lowest first, and the birefringence is their spread.", "Tensors have x along a and y in the plane of a and b, and a Born tensor is that of the atom at its site's listed position, with a row for each direction of the field. An element's sites are numbered in the structure's order.", "The listed frequencies are harmonic, at Γ and transverse, with each degenerate set given once, and a negative one is imaginary. Stability away from Γ wasn't calculated.", "The remaining notes are on the crystal's structure and ground state.", "r²SCAN can choose the wrong magnetic order, or give one to a crystal that really has none."], "caution": "Some of these results are doubtful; see the notes after them.", "values": {"static_permittivity": null, "electronic_permittivity": 6.86, "ionic_permittivity": null, "refractive_index": 2.62, "principal_refractive_indices": [2.412, 2.412, 2.991], "birefringence": 0.579, "reflectance_below_the_gap": 0.2, "electronic_polarisability_Å3_per_formula_unit": 36.7, "static_permittivity_tensor": null, "electronic_permittivity_tensor": [[5.82, 0, 0], [0, 5.82, 0], [0, 0, 8.95]], "born_charges_e": [{"site": "Ba1", "mean": 2.47, "tensor": [[2.96, 0, 0], [0, 2.96, 0], [0, 0, 1.49]]}, {"site": "Ba2", "mean": 2.87, "tensor": [[3.0, 0, 0], [0, 3.0, 0], [0, 0, 2.63]]}, {"site": "La", "mean": 6.15, "tensor": [[5.25, 0, 0], [0, 5.25, 0], [0, 0, 7.94]]}, {"site": "Ru", "mean": 4.61, "tensor": [[4.37, 0, 0], [0, 4.37, 0], [0, 0, 5.08]]}, {"site": "O1", "mean": -2.2, "tensor": [[-1.61, 0, 0], [0, -3.04, 0], [0, 0, -1.96]]}, {"site": "O2", "mean": -2.83, "tensor": [[-1.64, 0, 0], [0, -3.68, -1.77], [0, -2.07, -3.16]]}], "infrared_active_frequencies_cm-1": [76, 89, 101, 101, 162, 175, 186, 271, 321, 344, 464, 494, 578, 629], "permittivity_that_each_adds": null, "other_optical_frequencies_cm-1": [-45, 51, 51, 52, 53, 53, 86, 86, 87, 93, 98, 101, 110, 122, 146, 147, 155, 155, 163, 237, 240, 243, 248, 276, 282, 296, 298, 302, 344, 349, 382, 393, 400, 401, 494, 503, 559, 571, 573, 574, 592, 736, 771, 778], "highest_polar_longitudinal_frequency_cm-1": 708}, "structure": {"cell": {"a": 5.959, "c": 15.134}, "sites": [["Ba", "2b", 0, 0, 0.25], ["Ba", "4f", "1/3", "2/3", 0.1121], ["La", "2a", 0, 0, 0], ["Ru", "4f", "1/3", "2/3", 0.6654], ["O", "6h", 0.5102, 0.0204, 0.25], ["O", "12k", 0.1777, 0.3554, 0.5965]], "relaxed_in": "r²SCAN", "starting_structure": "a calculated one from the Materials Project"}, "ground_state": {"method": "r²SCAN", "program": "dft", "energy_above_hull_meV_per_atom": 0, "magnetic_order": "antiferromagnetic"}, "notes_on_the_results": {"notes": ["Perturbation theory here doesn't take r²SCAN with spin, so the electronic permittivity is PBEsol+U's, on the same structure. HSE06 gave no electronic permittivity. One of its runs stopped before its end. So PBEsol stood in for HSE06, with a U of 3.5 eV on Ru. In our tests PBEsol+U's value was 8 to 34% above HSE06's in seven magnets, and 81% in one with a narrow gap, so it doesn't compare well with another crystal's in HSE06.", "The static permittivity is too unsure to count as a result. A vibration at Γ is imaginary, at 45i cm⁻¹, so in r²SCAN the crystal would distort, unless zero-point motion or heat holds it. The ions' response holds only at a minimum. Moving the atoms along the vibration at 45i cm⁻¹ would lower the space group to P6_3/m. As calculated, the static permittivity would be 25.0 in the plane of a and b and 28.5 along c, with a mean of 26.2.", "The lowest optical vibration's kinetic energy is 100% O, and the highest one's 95% O.", "By site, the lowest vibration's kinetic energy is 72% O2 and 28% O1.", "With so narrow a gap the electronic permittivity can be far off.", "Whether it has a gap depends on its magnetic state, since it is a metal in at least one other that was tried.", "The structure's symmetry forbids piezoelectricity.", "For comparison, the crystal was relaxed again and calculated wholly in PBEsol, with a U of 3.5 eV on Ru. Its volume there is 2.0% smaller. That gives a mean electronic permittivity of 6.90 and no firm static one, with the lowest vibration at 60i cm⁻¹. That relaxation, and any run in PBEsol with phonons or Berry phases, count in this record's times, but not in its values.", "The remaining notes are on the crystal's structure and ground state.", "Without a U, the gap in r²SCAN of a compound with moments on an open d shell can be several times too narrow.", "The ground state leaves out spin–orbit coupling, which is strong on Ru, and can change or remove the moments, and with them the order and any gap."]}, "run_times": {"this_property": ["r²SCAN finite-difference Γ-point phonons with their ground state (60 atoms, 40 k-points, spin-polarised): 4.7 h on 16 vCPUs (AMD EPYC).", "r²SCAN single point with Berry-phase polarisation, 31 runs (60 atoms, 84 k-points, spin-polarised): 8.2 to 23 min each on 32 vCPUs (AMD EPYC), summing to 8.2 h.", "HSE06 single point (60 atoms, 12 k-points, spin-polarised): 2.3 min on 16 vCPUs (AMD EPYC).", "HSE06 DFPT permittivity and Born charges with their ground state, unfinished (60 atoms, 12 k-points, spin-polarised): 10 h on 32 vCPUs (AMD EPYC).", "PBEsol+U single point, 4 runs (60 atoms, spin-polarised): from 21 s (12 k-points) to 45 s (48 k-points) on 16 vCPUs (AMD EPYC), summing to 2.3 min.", "PBEsol+U single point with band energies, 4 runs (60 atoms, spin-polarised): from 45 s (48 k-points, bands at 8 k-points) to 1.9 min (40 k-points, bands at 53 k-points) on 16 vCPUs (AMD EPYC), summing to 5.2 min.", "PBEsol+U DFPT permittivity and Born charges with their ground state (60 atoms, 30 k-points, 96-point k-mesh for the field's response in a reduced basis, spin-polarised): 41 min on 32 vCPUs (Intel Xeon).", "PBEsol+U relaxation (60 atoms, 24 k-points, spin-polarised, 7 steps): 48 s on 16 vCPUs (AMD EPYC).", "PBEsol+U DFPT Γ-point phonons, permittivity and Born charges with their ground state (60 atoms, 30 k-points, 96-point k-mesh for the field's response in a reduced basis, spin-polarised): 6.7 h on 32 vCPUs (Intel Xeon).", "Together these used 897 vCPU-hours."]}}